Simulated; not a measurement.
{"formula": "ScFeGe", "space_group": "Pnma", "property": "Bader charges", "method": {"name": "r²SCAN, with Bader's analysis of the density", "program": "our DFT code", "known_error": "In our tests on over 100 crystals, our DFT code's and VASP's mean charges of an element differed by 0.01 e in the median, and by about 0.3 e at most, in perchlorates, where our DFT code's match a calculation with all the electrons."}, "notes": ["A Bader charge is not an oxidation state: in a salt it's usually smaller, and in an alloy it also counts how the atoms share the space.", "Our own script averages the atoms' charges, and gives any maximum of the density on a bond between two like atoms of a non-metal or metalloid to those atoms.", "Electrons between the atoms, as in an electride, count as an atom's unless the density has a maximum there.", "The remaining notes are on the crystal's structure and ground state.", "r²SCAN puts the magnetic metals Cr, Fe and Co too low in energy beside many of their compounds, so one that has been made can seem unstable, most of all where that element is among its competing phases.", "r²SCAN can give a metal moments that are too large, or that the real one lacks, and can choose the wrong order."], "structure": {"cell": {"a": 6.717, "b": 3.745, "c": 7.774}, "sites": [["Sc", "4c", 0.043, 0.25, 0.1769], ["Fe", "4c", 0.1211, 0.25, 0.5515], ["Ge", "4c", 0.2528, 0.25, 0.8687]], "relaxed_in": "r²SCAN", "starting_structure": "a calculated one from the Open Quantum Materials Database"}, "values": {"mean_charges_e": {"Sc": 1.53, "Fe": -0.06, "Ge": -1.47}, "mean_basin_volumes_Å3": {"Sc": 11.1, "Fe": 15.0, "Ge": 22.8}}, "ground_state": {"method": "r²SCAN", "program": "our DFT code", "energy_above_hull_meV_per_atom": 12, "magnetic_order": "antiferromagnetic"}, "run_times": {"this_property": ["Our DFT code, r²SCAN single point with Bader charges (12 atoms, 480 k-points, spin-polarised): 1.7 min on 16 vCPUs (Intel Xeon)."]}}